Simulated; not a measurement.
{"formula": "Rb2TiTeSeS", "space_group": "C2/m", "property": "electric field gradients and quadrupole couplings", "method": {"name": "r²SCAN+rVV10", "program": "dft", "known_error": "In our tests on 74 crystals, 83 quadrupole couplings of various elements lay typically 10% from the measured ones, and within 25% four times in five, though small ones can be far off."}, "notes": ["The gradients are for atoms at rest. Vzz is the tensor's principal value of largest size. A coupling is the size of eQVzz/h, for the isotope's tabulated quadrupole moment Q (Stone, IAEA, INDC(NDS)-0833, 2021). A site's number counts its element's sites in the structure's order.", "Spin–orbit coupling is left out, which can move the gradients at and beside Te. In our tests it moved some heavy elements' by next to nothing, and Bi's in Bi₂Se₃ by over half.", "The remaining notes are on the crystal's structure and ground state.", "Without spin–orbit coupling, a narrow gap in r²SCAN+rVV10 of a compound of Sb, Te, Hg or Tl can be too wide as well as too narrow."], "caution": "Some of these results are doubtful; see the notes after them.", "structure": {"cell": {"a": 13.895, "b": 7.224, "c": 10.152, "beta": 124.1}, "sites": [["Rb", "4i", 0.0722, 0, 0.3644], ["Rb", "4i", 0.2918, 0, 0.1579], ["Ti", "4i", 0.3799, 0, 0.8215], ["Te", "4i", 0.3846, 0, 0.573], ["Se", "4g", 0, 0.2462, 0], ["S", "4i", 0.2048, 0, 0.7724]], "relaxed_in": "r²SCAN+rVV10", "starting_structure": "a calculated one from the Open Quantum Materials Database"}, "values": {"sites": {"Rb1": {"Vzz_1e21_V_per_m2": 3.25, "asymmetry": 0.4, "isotope": "87Rb", "quadrupole_coupling_size_MHz": 10.5, "highest_NQR_line_MHz": 5.38}, "Rb2": {"Vzz_1e21_V_per_m2": -2.7, "asymmetry": 0.05, "isotope": "87Rb", "quadrupole_coupling_size_MHz": 8.73, "highest_NQR_line_MHz": 4.36}, "Ti": {"Vzz_1e21_V_per_m2": 4.6, "asymmetry": 0.67, "Vzz_axis": "along b", "isotope": "49Ti", "quadrupole_coupling_size_MHz": 27.5, "highest_NQR_line_MHz": 5.61}, "Te": {"Vzz_1e21_V_per_m2": -6.13, "asymmetry": 0.78}, "Se": {"Vzz_1e21_V_per_m2": -4.5, "asymmetry": 0.61}, "S": {"Vzz_1e21_V_per_m2": 2.6, "asymmetry": 0.91, "isotope": "33S", "quadrupole_coupling_size_MHz": 4.37, "highest_NQR_line_MHz": 2.46}}}, "ground_state": {"method": "r²SCAN+rVV10", "program": "dft", "energy_above_hull_meV_per_atom": 63, "magnetic_order": "none"}, "notes_on_the_results": {"notes": ["Where the asymmetry is near 1, Vzz's sign and axis say little.", "The remaining notes are on the crystal's structure and ground state.", "The crystal's relaxation began in space group P-1 with 12 atoms in the primitive cell, and ended within 0.03 Å of the higher symmetry of space group C2/m."]}, "run_times": {"this_property": ["r²SCAN+rVV10 single point with electric field gradients (12 atoms, 100 k-points): 15 s on 16 vCPUs (Intel Xeon)."]}}